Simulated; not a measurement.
{"title": "Diffusion of Cu through WC, by W vacancies", "series": ["Cu in conducting carbides, on a metal's site", "Guests in WC, on the W site"], "method": "Plane-wave PAW DFT in our DFT code, in a neutral periodic cell of the ideal crystal, of fixed size, at 0 K, with no zero-point energy or spin–orbit coupling. The learned potential PET-OMat-S 1.0 proposed starting structures, and gives none of the values. r²SCAN relaxed them with quicker settings: a 2×2×2 k-mesh, a smearing of 0.2 eV, coarser grids, larger cores for a host's late metals, and plane waves that fade out around 390 eV. r²SCAN's energies are single points at those structures, on a 6×6×6 mesh (interpolated from a coarser one) with that cutoff at 450 eV and a search for lower electronic and magnetic states, and are extrapolated from a smearing of 0.1 eV to none. PBEsol, RPBE and optB86b-vdW gave single points on the coarse mesh, with spin only where r²SCAN has moments and with those structures stretched to each one's own lattice, and take r²SCAN's correction for the mesh. HSE06 did likewise at r²SCAN's lattice, for r²SCAN's lowest form and highest saddle alone, though a hybrid on so coarse a mesh is unreliable in a conductor.", "search": "The potential found 34 forms and tried 192 paths between them. r²SCAN then made 15 relaxations, screened the saddles that could matter by single points, and made 5 climbing-image elastic bands, from bent starts. No saddle's vibrations were calculated. The search allows one vacancy, within 5.2 Å of the guest, and at most one host atom on a wrong site, so it leaves out clusters of vacancies. This is diffusion through the perfect lattice, while in a real film grain boundaries are often much faster.", "definitions": "The migration barrier is the highest saddle of the lowest path found on which the guest can travel without end, over the defect's lowest form. The pair has to travel as a whole, so the vacancy must also get round the guest, or leave it and come back. A binding energy is positive where the two attract. The activation energies are the highest saddle over the lone guest on its site, with and without the cost of making the vacancy, and hold at low temperature while few guests are paired. But where a vacancy costs less than the binding energy, most guests on these sites are paired in equilibrium, so the one with equilibrium vacancies counts from the pair, and equals the migration barrier. Clusters aren't allowed for. A guest that prefers another sort of site has to pay that difference too. A removed host atom goes to a reservoir at either of two limits. Each is where the host meets that pure element (body-centred cubic W; diamond) or, if that comes first, where the other element's vacancies cost nothing. Each method has its own limits, which are named as in r²SCAN. These are outer bounds, which ignore antisites, the host's other compounds and any that the guest would form. A relaxation volume is by how much the defect would swell the crystal at a fixed shape (which the bulk modulus also assumes), and directions are on the conventional cell's three axes.", "known_errors": "Against measurements, the main method's activation energies with equilibrium vacancies, taken at a pure element's chemical potential or midway between the two and not at these records' narrower limits, were 51% off on average (2.25 eV, and at worst 101% too high, for Mo in MoSi₂) for 10 cases in TiC, ZrC, NbC, NiAl, MoSi₂, TiSi₂, CoSi₂ and TiN, and 9 were too high. That misses our mark for the values. The other functionals erred alike. The cell's size and the search's limits explain a part. The rest, which wasn't tested, is probably that real samples are off stoichiometry, and diffuse by clusters of defects or along boundaries. So diffusion in a real film may be many decades faster. The barrier wasn't checked apart from the other terms. In tests, a final mesh 1.6 times as dense moved 9 barriers by 0.01 eV on average (0.4% of their size, and 0.03 eV at most), and 21 vacancies' formation energies by 0.03 eV on average (1.4% of their size, and 0.13 eV at most). Cells of twice the size moved 14 barriers by 0.09 eV on average (3.0% of their size, and 0.39 eV at most), and 12 vacancies' formation energies by 0.07 eV on average (2.3% of their size, and 0.29 eV at most). VASP in our DFT code's place moved 7 barriers by 0.01 eV on average (0.3% of their size, and 0.02 eV at most), and 4 vacancies' formation energies by 0.01 eV on average (0.3% of their size, and 0.02 eV at most). The search can miss a lower path or form. Of 53 routes that a test searched again, twice as hard and with other potentials, 4 ended with a saddle or a resting form over 0.1 eV lower, and 2 with one that much higher, by up to 23% of the barrier. Binding energies are less sure in proportion. The denser mesh moved 7 of them by 0.03 eV on average (9% of their size, and 0.06 eV at most), and the larger cells moved 10 by 0.04 eV (10%, and 0.14 eV at most).", "host": {"name": "WC", "structure": "WC type", "space_group": "P-6m2 (187)", "r²SCAN lattice constants, Å": [2.913, 2.913, 2.836], "r²SCAN bulk modulus, GPa": 404, "supercell": "128 sites, at least 11.34 Å from their images", "formation energy, eV per atom": {"r²SCAN": -0.23, "PBEsol": -0.25, "RPBE": -0.2, "optB86b-vdW": -0.25}, "r²SCAN mean Bader charges, e": {"W": 1.49, "C": -1.49}, "r²SCAN chemical potentials, in eV from the pure elements'": {"W-rich": {"W": 0.0, "C": -0.46}, "C-rich": {"W": -0.46, "C": 0.0}}}, "values": {"migration barrier, eV": {"r²SCAN": 3.24, "PBEsol": 3.4, "RPBE": 3.2, "optB86b-vdW": 3.31, "HSE06": 3.41}, "vacancy's formation energy, eV": {"against pure W": {"r²SCAN": 6.5, "PBEsol": 6.75, "RPBE": 6.06, "optB86b-vdW": 6.54}, "W-rich": {"r²SCAN": 6.5, "PBEsol": 6.75, "RPBE": 6.06, "optB86b-vdW": 6.54}, "C-rich": {"r²SCAN": 6.04, "PBEsol": 6.26, "RPBE": 5.66, "optB86b-vdW": 6.05}}, "activation energy with equilibrium vacancies, eV": {"W-rich": {"r²SCAN": 9.11, "PBEsol": 9.54, "RPBE": 8.65, "optB86b-vdW": 9.23}, "C-rich": {"r²SCAN": 8.65, "PBEsol": 9.05, "RPBE": 8.24, "optB86b-vdW": 8.74}}, "binding energy of the lowest pair, eV": {"r²SCAN": 0.63, "PBEsol": 0.6, "RPBE": 0.61, "optB86b-vdW": 0.62}, "activation energy at a fixed concentration of vacancies, eV": {"r²SCAN": 2.6, "PBEsol": 2.79, "RPBE": 2.58, "optB86b-vdW": 2.69}, "r²SCAN binding energy of a pair 5.05 Å apart, partly with the quicker settings, eV": 0.16, "the path's highest hop that moves the guest": {"in which": "the guest moves 2.87 Å", "its top over the lowest pair, eV": {"r²SCAN": 1.64, "PBEsol": 1.68, "RPBE": 1.6, "optB86b-vdW": 1.64}}, "directions": "That barrier is for travel within the (0 0 1) plane or any equivalent. A vacancy that goes further than 5.2 Å from the guest wasn't tried, and might open more directions at that barrier.", "migration barrier in all three dimensions (an upper bound), eV": {"r²SCAN": 4.33, "PBEsol": 4.31, "RPBE": 4.12, "optB86b-vdW": 4.21}, "agreement": "r²SCAN, PBEsol, RPBE and optB86b-vdW put the migration barrier from 3.20 to 3.40 eV, a spread of 6% of r²SCAN's value."}, "rates": {"about": "Each is log₁₀ of a rate in s⁻¹, as ν exp(−E/kT) with that functional's energy. ν is 3.3 THz, the frequency in a sine-shaped well of the limiting hop's r²SCAN height, length and mass. That leaves out the entropy and the number of equivalent hops, which can add two or more decades, and an error of 0.1 eV is 0.75 decades at 400 °C.", "one pair's passages over the highest saddle": {"100 °C": {"r²SCAN": -31.2, "PBEsol": -33.4, "RPBE": -30.6, "optB86b-vdW": -32.2}, "400 °C": {"r²SCAN": -11.7, "PBEsol": -12.9, "RPBE": -11.4, "optB86b-vdW": -12.3}, "800 °C": {"r²SCAN": -2.7, "PBEsol": -3.4, "RPBE": -2.5, "optB86b-vdW": -3.0}}}, "the lowest form, in r²SCAN": {"form": "The guest is on a site of W, 0.42 Å from its centre. Empty site: W (2.4 Å from the guest).", "guest's nearest atoms' distances, Å": {"C": [2.08, 2.08, 2.08, 2.6, 2.61, 2.61]}, "guest's Bader charge, e": 0.54, "guest's Bader volume, Å³": 10.8, "guest's moment, μB": 0.0, "relaxation volume, Å³": -2.2, "atoms around the guest (x y z from it, Å)": "C 1.59 -0.92 0.97; C -1.60 -0.92 0.96; C 0.00 1.85 0.96; C 1.54 -0.89 -1.90; C -1.55 -0.89 -1.90; C 0.00 1.78 -1.90; W 1.46 -2.50 -0.42; W 2.89 -0.01 -0.42; W -1.46 -2.50 -0.42; W 1.43 2.52 -0.42; W -2.90 -0.01 -0.43; W -1.44 2.52 -0.43; W 0.00 0.00 -3.19"}, "the highest saddle, in r²SCAN": {"on a hop in which": "an atom of W moves 2.76 Å", "that atom's nearest atoms' distances, Å": {"C": [1.93, 1.93, 2.49, 2.49, 2.49, 2.49], "W": [2.49]}, "guest's nearest atoms' distances, Å": {"C": [2.25, 2.25, 2.25, 2.25, 2.3, 2.3], "W": [2.81, 2.81, 2.81, 2.81, 2.88, 2.91, 2.91]}, "guest's Bader charge, e": 0.54, "guest's Bader volume, Å³": 10.1, "guest's moment, μB": 0.0, "relaxation volume, Å³": -0.5, "atoms around the guest (x y z from it, Å)": "C 0.11 1.72 1.45; C -1.44 -0.95 1.45; C 0.11 1.72 -1.45; C -1.44 -0.95 -1.45; C 1.48 -0.86 1.54; C 1.48 -0.86 -1.54; W -1.33 2.47 0.00; W -2.81 -0.09 0.00; W 0.08 -0.05 2.81; W 0.08 -0.05 -2.81; W 2.49 -1.44 0.00; W 1.58 2.44 0.00; W -1.32 -2.59 0.00"}, "path": {"about": "Energies here are r²SCAN's with the quicker settings, over form A, which is the lowest with the final ones. These hops can be repeated without end, and each round advances the guest by 2.52 Å along [1 -1 0] on average.", "forms": {"A": {"energy, eV": 0.0, "form": "The guest is on a site of W, 0.42 Å from its centre. Empty site: W (2.4 Å from the guest)."}, "B": {"energy, eV": 0.05, "form": "The guest is on a site of W, 0.09 Å from its centre. Empty site: W (2.9 Å from the guest)."}, "C": {"energy, eV": 2.56, "form": "The guest is on a site of W, 0.44 Å from its centre. Empty or shared sites: W (3.3 Å from the guest), W (3.3 Å from the guest). An atom of W (2.4 Å from the guest) lies off the sites, 1.97 Å from an atom of C."}}, "hops": [{"from": "B", "to": "C", "in which": "an atom of W moves 1.54 Å", "top, eV": 2.81}, {"from": "C", "to": "B", "in which": "an atom of W moves 1.54 Å", "top, eV": 2.81}, {"from": "B", "to": "B", "in which": "an atom of W moves 2.76 Å", "top, eV": 3.19}, {"from": "B", "to": "B", "in which": "the guest moves 2.87 Å", "top, eV": 1.59}]}, "run_times": ["r²SCAN relaxation of the perfect supercell, in our DFT code (128 atoms): 47 s on 16 vCPUs (AMD EPYC).", "r²SCAN single points at the full cutoff, on the fine mesh with a search for lower electronic states, and on the coarse mesh, in our DFT code, 8 runs (127 to 128 atoms): 473 to 1,011 s each on 16 vCPUs (AMD EPYC).", "single points in PBEsol, RPBE, optB86b-vdW, in our DFT code, 4 runs (127 to 128 atoms): 100 to 566 s each on 8 vCPUs (AMD EPYC).", "relaxations of a reference crystal or molecule in each functional, in our DFT code, 8 runs (1 to 8 atoms): 5 to 17 s each on 8 vCPUs (AMD EPYC).", "a search for forms and paths with the learned potential PET-OMat-S 1.0, which only proposes structures (127 atoms): 2,245 s on 8 vCPUs (AMD EPYC).", "a stretch of the search for the lowest path, which is many r²SCAN relaxations and elastic bands, in our DFT code (127 atoms): 2,230 s on 16 vCPUs (AMD EPYC).", "single points in HSE06, in our DFT code (127 atoms): 45 s on one H200.", "a search for single sites' forms with the learned potential PET-OMat-S 1.0, which only proposes structures, 2 runs (127 to 128 atoms): 43 to 351 s each on 4 vCPUs (AMD EPYC, Intel Xeon).", "r²SCAN relaxations of one site, in our DFT code, 2 runs (127 to 128 atoms): 47 to 51 s each on 8 vCPUs (AMD EPYC)."]}